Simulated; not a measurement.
{"material": "amorphous SiO₂/largely crystalline HfO₂ with an oxide layer of C", "family": "dipole layers between amorphous silica and largely crystalline hafnia", "design": {"dopant": "C", "codopant": null, "share": 50}, "added_cations_1e14_per_cm2": {"C": 7.26}, "method": "Learned potentials made this structure. NEP89 quenched the two films, and PET-MAD relaxed them, and then, with every mass set to 25 u, melted the middle of the stack at 5000 K, held it at 3200 K for 4.5 ps, cooled it to 1400 K in 9 ps and then to 100 K, and relaxed it. r²SCAN at 500 eV (PAW, Γ point, dipole correction) then relaxed it for up to 12 steps, towards 0.12 eV/Å. Atoms tagged 0 stayed where the potentials put them, and those tagged 2 moved as one body. The undoped stacks' and crystalline oxides' values were calculated beforehand in the DFT code, with the same PAW files. A threshold shift is the vacuum step of a blank, which is the same stack with a layer of HfO₂, less this stack's. In trials with C alone, no chain of bonds joined the silica to the hafnia in 12 of 16 cells. The shift of such a cell is that of two separate faces with the oxide between them, and not of a bonded gate stack. About half of the carbon was free CO₂.", "check_against_measurements": "This method missed its check: for six elements, differences between mean shifts were 0.32 V off, where 0.25 was allowed and predicting no change gives 0.44. That supports a large change's direction, and not its size. The other quantities are unchecked. No measured shift was compared for C.", "limits": "There is no silicon channel, gate metal or fixed charge, and the layer was put at the interface by hand. The potentials have no explicit long-range electrostatics. PET-MAD's energies favour large dipoles more than r²SCAN's do, so it probably exaggerates differences between layers. The slab's free faces can set its gap. The melt's height is fixed by an assumed volume for each oxide, which the added thickness mostly repeats.", "note": "This is one small glass. Its step scatters from glass to glass by 0.6 to 1.2 V, depending on the layer, so only the mean of many is a prediction. A state's shares are as the DFT code divides it among the atoms, and another division would give other shares.", "zero_of_the_shifts": "The blank only adds HfO₂ to HfO₂, which should shift nothing, yet its vacuum step lies 0.26 ± 0.05 V from that of the stack with no layer, for an unknown cause. So the zero of these shifts is unsure by about that much, and those from the blank were mostly more negative than the measured ones.", "left_out_of_the_mean_because": "the gap was under 0.2 eV", "r2SCAN": {"vacuum_step_hafnia_less_silica_eV": 0.921, "slab_gap_eV": 0.056, "highest_filled_state_shares": {"O": 0.97, "Si": 0.0, "Hf": 0.03, "C": 0.0}, "lowest_empty_state_shares": {"O": 0.99, "Si": 0.0, "Hf": 0.01, "C": 0.0}, "threshold_shift_V": -1.928, "largest_force_left_eV_per_angstrom": 0.819, "dopants": {"C": {"effective_coordination_number": 1.75, "oxygen_bond_angstrom": 1.154, "share_of_its_oxygens_on_Si": 0.0, "share_of_its_oxygens_on_Hf": 0.21}}, "Si_O_Si_bridges": 48, "oxygens_on_one_Si": 0, "O_O_bonds": 1}, "structure_from_the_learned_potentials": {"cell_angstrom": [10.5, 10.5, 30.0], "elements": "O Si O Si O O O O O O Si O Si O O O O Si O Si O O O Si O O Si O O O O Si Si Si O O Si O Si O O O O O O O Si Si Si O Si O Si Si O Si O O O O Si O Si Si O O O O O O Si O O Hf O O Hf Hf Hf Hf O Hf O O Hf O Hf Hf Hf Hf O Hf O O O Hf O O Hf Hf O O O O O O O O O O O Hf Hf O O O O O Hf O Hf Hf O Hf Hf O O O Hf O O O O O O O Hf O O O O O O O O C O C O O C C O O C O O O O O O C C O O O O C", "tags": "011100111010010010100100011001100000111000110001110100000111101111111011211212222112122221111221122112222122121211212221211211122221121111121211111111111111111111111111", "positions_angstrom": [[3.092, 1.121, 7.413], [0.062, 8.95, 10.999], [5.253, 5.798, 9.758], [5.908, 8.966, 10.764], [2.183, 6.984, 5.621], [3.866, 6.94, 7.662], [1.673, 2.156, 9.489], [10.258, 8.256, 9.569], [3.049, 1.004, 11.33], [9.058, 6.115, 8.331], [2.861, 10.042, 10.629], [5.565, 9.463, 7.254], [1.804, 0.98, 8.378], [0.146, 5.779, 10.254], [3.583, 2.873, 5.599], [0.832, 9.074, 6.26], [9.687, 2.586, 10.25], [8.568, 6.41, 6.82], [2.212, 10.119, 9.147], [7.041, 9.083, 7.816], [3.903, 4.361, 7.896], [10.357, 7.836, 12.149], [1.005, 6.893, 7.933], [4.42, 4.039, 6.381], [9.868, 6.897, 5.931], [5.954, 7.561, 11.54], [8.046, 0.388, 11.188], [9.535, 0.22, 5.252], [8.294, 2.97, 7.881], [8.965, 3.703, 12.561], [4.325, 9.343, 10.603], [8.001, 0.454, 5.785], [0.483, 0.132, 5.987], [3.167, 1.306, 5.808], [6.786, 10.088, 5.047], [8.024, 4.979, 6.198], [2.617, 5.249, 11.418], [6.423, 5.072, 12.169], [7.932, 4.667, 11.73], [7.524, 7.674, 7.062], [7.779, 2.079, 5.606], [0.487, 0.898, 7.433], [6.804, 8.874, 9.395], [8.801, 6.01, 11.953], [7.997, 10.326, 7.314], [5.934, 3.531, 6.588], [3.774, 6.914, 6.018], [8.263, 2.74, 9.485], [2.034, 2.253, 11.082], [1.603, 9.341, 11.378], [7.532, 3.424, 6.53], [3.953, 5.877, 12.105], [3.947, 5.738, 8.769], [5.308, 9.598, 5.657], [4.627, 8.132, 5.306], [0.841, 7.464, 6.409], [4.285, 0.281, 5.24], [7.545, 1.324, 9.924], [6.755, 10.033, 11.651], [9.424, 10.074, 10.91], [9.69, 2.417, 11.887], [4.343, 5.45, 5.554], [10.361, 6.747, 9.024], [5.398, 6.059, 11.376], [7.645, 4.045, 10.243], [1.312, 5.641, 12.357], [2.776, 3.638, 11.404], [2.712, 5.763, 9.856], [8.62, 1.302, 12.395], [1.712, 0.873, 5.175], [10.394, 6.261, 11.79], [1.441, 4.633, 17.307], [3.78, 3.096, 22.946], [6.624, 8.334, 19.66], [2.674, 3.073, 19.336], [8.98, 8.342, 24.901], [1.379, 8.336, 19.661], [10.277, 3.091, 24.529], [2.366, 8.343, 23.428], [5.029, 3.091, 24.531], [6.501, 10.091, 23.139], [6.624, 1.341, 19.67], [3.974, 9.224, 16.473], [9.03, 6.59, 22.943], [9.299, 10.088, 20.783], [8.98, 1.344, 24.901], [10.277, 6.59, 24.529], [10.278, 10.09, 24.53], [7.614, 1.341, 23.425], [1.383, 4.842, 19.607], [2.622, 8.341, 21.284], [4.038, 3.094, 20.796], [5.467, 3.093, 19.279], [9.029, 10.09, 22.944], [3.731, 8.344, 24.904], [6.624, 4.843, 19.667], [0.226, 10.078, 19.264], [3.731, 4.848, 24.905], [2.365, 4.844, 23.429], [4.044, 6.58, 20.797], [5.467, 6.591, 19.271], [0.921, 4.841, 24.951], [3.731, 1.344, 24.904], [8.981, 4.843, 24.902], [1.252, 6.593, 23.14], [10.125, 6.959, 14.942], [9.031, 3.092, 22.943], [6.174, 8.34, 24.949], [10.405, 8.339, 21.08], [6.502, 3.091, 23.14], [5.473, 10.082, 19.281], [5.028, 10.09, 24.53], [1.386, 1.337, 19.647], [7.871, 8.346, 21.276], [6.173, 1.341, 24.952], [7.926, 6.59, 19.343], [1.252, 3.092, 23.142], [1.252, 10.093, 23.141], [7.615, 4.841, 23.426], [7.884, 1.334, 21.278], [2.364, 1.343, 23.43], [9.304, 6.586, 20.787], [10.404, 4.836, 21.036], [7.614, 8.342, 23.426], [4.052, 10.092, 20.805], [2.627, 4.832, 21.271], [5.156, 1.341, 21.083], [3.78, 10.092, 22.946], [5.028, 6.59, 24.529], [6.501, 6.591, 23.139], [3.78, 6.594, 22.945], [7.879, 4.833, 21.279], [7.931, 10.086, 19.315], [0.923, 8.342, 24.953], [0.99, 8.818, 14.704], [2.623, 1.346, 21.285], [9.305, 3.083, 20.78], [5.158, 4.839, 21.083], [10.414, 1.331, 21.067], [0.923, 1.341, 24.953], [2.675, 6.585, 19.349], [6.173, 4.84, 24.951], [5.155, 8.335, 21.079], [2.689, 10.099, 19.35], [0.215, 6.616, 19.254], [2.98, 8.829, 16.895], [0.216, 3.065, 19.253], [7.71, 8.819, 16.529], [7.926, 3.081, 19.328], [0.26, 1.469, 15.295], [0.914, 1.357, 16.235], [6.571, 1.352, 17.171], [1.577, 1.222, 17.184], [7.505, 4.766, 16.168], [5.014, 5.834, 14.82], [3.814, 1.735, 14.276], [8.458, 9.365, 15.845], [0.766, 2.156, 12.128], [5.79, 2.302, 13.203], [6.438, 1.356, 16.06], [1.998, 5.483, 16.581], [4.796, 2.026, 13.73], [0.307, 7.888, 14.813], [5.466, 6.896, 14.713], [6.941, 8.269, 17.209], [4.577, 4.768, 14.955], [1.968, 8.407, 17.295], [7.085, 4.813, 17.205]]}, "structure_after_r2SCAN": {"cell_angstrom": [10.5, 10.5, 30.0], "elements": "O Si O Si O O O O O O Si O Si O O O O Si O Si O O O Si O O Si O O O O Si Si Si O O Si O Si O O O O O O O Si Si Si O Si O Si Si O Si O O O O Si O Si Si O O O O O O Si O O Hf O O Hf Hf Hf Hf O Hf O O Hf O Hf Hf Hf Hf O Hf O O O Hf O O Hf Hf O O O O O O O O O O O Hf Hf O O O O O Hf O Hf Hf O Hf Hf O O O Hf O O O O O O O Hf O O O O O O O O C O C O O C C O O C O O O O O O C C O O O O C", "tags": "011100111010010010100100011001100000111000110001110100000111101111111011211212222112122221111221122112222122121211212221211211122221121111121211111111111111111111111111", "positions_angstrom": [[3.092, 1.121, 7.413], [0.069, 8.943, 11.015], [5.256, 5.796, 9.753], [5.918, 8.957, 10.766], [2.183, 6.984, 5.621], [3.866, 6.94, 7.662], [1.675, 2.153, 9.487], [10.262, 8.244, 9.587], [3.061, 0.993, 11.316], [9.058, 6.115, 8.331], [2.876, 10.032, 10.62], [5.565, 9.463, 7.254], [1.804, 0.98, 8.378], [0.136, 5.775, 10.26], [3.583, 2.873, 5.599], [0.832, 9.074, 6.26], [9.699, 2.566, 10.245], [8.568, 6.41, 6.82], [2.225, 10.119, 9.137], [7.041, 9.083, 7.816], [3.903, 4.361, 7.896], [10.391, 7.831, 12.17], [1.005, 6.893, 7.933], [4.42, 4.039, 6.381], [9.868, 6.897, 5.931], [5.962, 7.55, 11.538], [8.051, 0.384, 11.196], [9.535, 0.22, 5.252], [8.294, 2.97, 7.881], [8.99, 3.695, 12.548], [4.337, 9.331, 10.59], [8.001, 0.454, 5.785], [0.483, 0.132, 5.987], [3.167, 1.306, 5.808], [6.786, 10.088, 5.047], [8.024, 4.979, 6.198], [2.638, 5.233, 11.419], [6.446, 5.061, 12.156], [7.96, 4.669, 11.733], [7.524, 7.674, 7.062], [7.779, 2.079, 5.606], [0.487, 0.898, 7.433], [6.807, 8.866, 9.392], [8.828, 6.007, 11.989], [7.997, 10.326, 7.314], [5.934, 3.531, 6.588], [3.774, 6.914, 6.018], [8.275, 2.736, 9.486], [2.048, 2.242, 11.079], [1.615, 9.333, 11.36], [7.532, 3.424, 6.53], [3.973, 5.852, 12.107], [3.947, 5.738, 8.769], [5.308, 9.598, 5.657], [4.627, 8.132, 5.306], [0.841, 7.464, 6.409], [4.285, 0.281, 5.24], [7.551, 1.326, 9.931], [6.764, 10.022, 11.648], [9.427, 10.063, 10.918], [9.707, 2.405, 11.885], [4.343, 5.45, 5.554], [10.362, 6.742, 9.029], [5.412, 6.044, 11.378], [7.687, 4.059, 10.236], [1.332, 5.623, 12.346], [2.796, 3.624, 11.391], [2.719, 5.761, 9.86], [8.631, 1.299, 12.395], [1.712, 0.873, 5.175], [10.418, 6.26, 11.804], [2.344, 4.436, 17.352], [4.59, 3.136, 22.937], [7.404, 8.371, 19.668], [3.451, 3.128, 19.315], [9.791, 8.382, 24.892], [2.161, 8.365, 19.652], [11.087, 3.131, 24.52], [3.176, 8.384, 23.419], [5.839, 3.132, 24.521], [7.311, 10.132, 23.13], [7.414, 1.378, 19.658], [4.515, 9.638, 16.448], [9.84, 6.63, 22.934], [10.088, 10.13, 20.781], [9.79, 1.384, 24.892], [11.087, 6.631, 24.52], [11.089, 10.13, 24.521], [8.424, 1.381, 23.416], [2.168, 4.897, 19.649], [3.431, 8.391, 21.253], [4.84, 3.14, 20.789], [6.243, 3.144, 19.245], [9.839, 10.13, 22.934], [4.542, 8.384, 24.895], [7.416, 4.894, 19.66], [1.002, 10.118, 19.256], [4.541, 4.888, 24.896], [3.175, 4.884, 23.42], [4.835, 6.628, 20.787], [6.25, 6.638, 19.248], [1.732, 4.882, 24.942], [4.541, 1.385, 24.894], [9.791, 4.883, 24.892], [2.062, 6.633, 23.131], [10.843, 7.248, 15.141], [9.841, 3.132, 22.933], [6.984, 8.381, 24.94], [11.209, 8.376, 21.067], [7.313, 3.131, 23.131], [6.253, 10.123, 19.259], [5.839, 10.131, 24.521], [2.164, 1.36, 19.646], [8.68, 8.393, 21.249], [6.983, 1.381, 24.942], [8.712, 6.634, 19.323], [2.062, 3.132, 23.132], [2.062, 10.134, 23.132], [8.426, 4.881, 23.416], [8.691, 1.377, 21.253], [3.174, 1.383, 23.42], [10.094, 6.628, 20.784], [11.205, 4.877, 21.052], [8.424, 8.382, 23.417], [4.836, 10.134, 20.787], [3.439, 4.872, 21.256], [5.958, 1.388, 21.064], [4.59, 10.133, 22.936], [5.838, 6.631, 24.52], [7.311, 6.631, 23.129], [4.591, 6.634, 22.936], [8.687, 4.874, 21.255], [8.719, 10.139, 19.291], [1.733, 8.382, 24.944], [1.534, 9.15, 14.508], [3.431, 1.387, 21.246], [10.082, 3.13, 20.78], [5.96, 4.885, 21.07], [11.217, 1.381, 21.055], [1.733, 1.381, 24.944], [3.461, 6.624, 19.329], [6.983, 4.88, 24.942], [5.958, 8.38, 21.07], [3.472, 10.14, 19.303], [0.998, 6.638, 19.244], [3.589, 9.093, 16.867], [0.991, 3.119, 19.245], [8.7, 9.146, 16.821], [8.704, 3.125, 19.302], [0.74, 2.254, 15.586], [1.453, 1.818, 16.384], [7.135, 1.481, 17.16], [2.17, 1.358, 17.175], [8.337, 5.002, 16.156], [5.216, 5.568, 15.05], [3.755, 1.702, 14.333], [9.534, 9.79, 16.358], [0.781, 2.138, 12.118], [5.595, 2.165, 12.994], [6.801, 1.615, 16.089], [2.558, 5.349, 16.538], [4.677, 1.936, 13.667], [0.938, 8.199, 14.822], [5.396, 6.713, 14.949], [7.823, 8.46, 17.19], [5.05, 4.421, 15.158], [2.636, 8.505, 17.221], [7.936, 4.953, 17.204]]}, "run_times": ["melt and quench of 2 cells with the learned potential PET-MAD, 64 runs (168 atoms): 2,936 to 5,599 s each on 4 vCPUs (AMD EPYC).", "r²SCAN relaxation, 125 runs (168 atoms): 223 to 1,000 s each on 16 vCPUs (AMD EPYC, Intel Xeon).", "HSE06 single point, 3 runs (168 atoms): 396 to 629 s each on 16 vCPUs (AMD EPYC).", "r²SCAN relaxation (168 atoms): 431 s on 16 vCPUs (AMD EPYC)."]}